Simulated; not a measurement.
{"property": "capture of carriers at a defect's level", "host": "Hf₀.₅Zr₀.₅O₂ in hafnia's polar orthorhombic form, with Hf and Zr in alternate (001) planes", "formula": "HfZrO4", "space_group": "Pc", "defect": "Al on a site of Hf next to Y on a site of Hf", "symbol": "Al_Hf–Y_Hf", "level": "(-1/-2)", "series": ["Capture at the levels of Al_Hf–Y_Hf in Hf₀.₅Zr₀.₅O₂ in hafnia's polar orthorhombic form, with Hf and Zr in alternate (001) planes", "Capture at the (-1/-2) level of Al_Hf in Hf₀.₅Zr₀.₅O₂ in hafnia's polar orthorhombic form, with Hf and Zr in alternate (001) planes, alone and with a neighbouring defect", "Capture at the (-1/-2) level of Y_Hf in Hf₀.₅Zr₀.₅O₂ in hafnia's polar orthorhombic form, with Hf and Zr in alternate (001) planes, alone and with a neighbouring defect"], "method": "Every value is calculated by DFT, and not measured, in our plane-wave PAW DFT code. Each is under its method's name: the screened hybrid HSE06; DD-r²SCAN, which is r²SCAN with a share of 1/ε∞ = 0.205 of unscreened exact exchange; the middle-range hybrid HISS; or plain r²SCAN, whose gap is too narrow. The cell has 144 sites, on r²SCAN's lattice, with one mean-value k-point and smooth cutoffs centred on 510 eV (HSE06 and HISS) and 540 eV (DD-r²SCAN and r²SCAN). Each charge's start came from a search of many sites, shapes and spins in r²SCAN and HSE06, on an earlier build. HSE06 relaxed those starts. To find two states that a downhill path joins, one charge's structure is then given the other charge and relaxed. Each method relaxed both states at those spins, and followed each along the line through the minima, with closed shells kept unpolarised. Lower electronic states were searched for at both minima's structures, and not at the other points. The points take a looser SCF tolerance than the default, which moved a test's energy by under 0.2 meV. Where the carrier leaves its orbital on the defect, the difference of the two curves is extended as a straight line. Levels have Kumagai and Oba's correction (Phys. Rev. B 89, 195205), and count from that method's own band edges. The ions beyond the cell are added, as a second vibration that a point charge displaces, to the relaxation energies, Huang–Rhys factors, light, barriers and cross-sections. Cross-sections follow Alkauskas, Yan and Van de Walle (Phys. Rev. B 90, 075202), on each method's anharmonic curves. All take HSE06's electron–phonon coupling with the bands within 26 meV of the edge, uncorrected for the cell's charge, and a point charge's Sommerfeld factor at HSE06's harmonic mean mass. That analysis is by our own code. There is no spin–orbit coupling, dispersion term, vibrational entropy or narrowing of the gap by vibrations.", "lab_check": {"result": "This kind missed most of the marks that were set before it was compared with measurements. Only its levels passed. The figures are HSE06's, mostly for Si, Ge and GaN, and no gate oxide or silicon nitride was checked.", "levels": "Passed in HSE06 and DD-r²SCAN, and missed in the other two. 55 of 57 were found, and missed by 0.13 eV on average (10% of the gap), and by up to 0.67. DD-r²SCAN's missed by 0.13, HISS's by 0.18 and r²SCAN's by 0.28. Differences within a host missed by 0.14 eV, which is 90% of their mean size, though those over 0.2 eV had the right sign in 93% of pairs. The only three in oxides (Ga₂O₃ and ZnO) were all about 0.4 eV too shallow (34 to 71% of their depth). HSE06's gaps of GaN and AlN are 8% too narrow, and the other hybrids' 5 to 16% too wide. Oxides' gaps may be further off.", "relaxation_energies": "Missed. 20 were too large by 0.17 eV on average (53% of the measured mean), as an offset and not a factor, and the other hybrids' were larger still. In GaN about 0.07 eV of that comes from how the measured ones are defined. Changes within a host were good to 28%, and those over 0.1 eV had the right sign in 96% of pairs. Ten phonon energies were 37% too low, largely as they leave out the ions beyond the cell.", "light": "Missed. All 16 energies were too low, by 0.45 eV on average (17%; DD-r²SCAN's missed by 12% and HISS's by 11%) and by up to 1.3 in ZnO, though changes over 0.2 eV within a host all had the right sign. Ten widths in GaN were within 11% on average, but their order was unreliable.", "cross_sections": "Missed badly. 30 of 44 got a value. The 16 that release under three times their relaxation energy were off by a median factor of 10, and by up to 10⁵. The other 14 were off by a median factor of about 6,000, and by up to 10¹⁰ or more, nearly all too low, as were all 7 at attractive centres.", "barriers": "Missed. The cross-sections' own had a value for only 11, which missed by 0.02 eV on average, or as much as their size. Of the 16 classical barriers on the curves, 8 were under 0.1 eV, and the rest were 0.12 to 2.3 eV. So a high barrier or a small cross-section here doesn't show that the real capture is slow."}, "known_error": "A random sample, of 69 levels of 25 defects, was repeated in HSE06 in a cell about twice as large, at one k-point. In gaps over 2 eV the levels moved by 0.3% of the gap on average, the relaxation energies by 1.5% of their mean and the barriers by 5% of theirs. In narrower gaps those were 1.3%, 7% and 27%, the last mostly in a few cases. Cross-sections typically moved under twofold, but at worst by over 10⁵ (in Ge). By the later, fuller set of those repeats, about one in nine distances between the minima, and one in seven Huang–Rhys factors, moved by 10% or more. Searching 26 crossings in all coordinates changed their barriers by about 20% of their mean, and lowered 5 by over 0.1 eV. In a small cell, VASP's HSE06 repeated 172 sums of the two relaxation energies to 0.3% of their mean in the wider gaps, and to 0.5% in the narrower. In one more it ended in another electronic state, and was 55% higher. A barrier that rests on an extended curve is rough. Searching 61 defects again, with three times the random moves, found a lower state at 7 of their 183 stable charges (4%).", "definitions": "Q is the mass-weighted distance along the straight line from the higher charge's minimum (x = 0) to the lower's (x = 1). A charge's relaxation energy is its energy at the other's structure above its own minimum. Its phonon energy is from the cell's curvature along Q about that minimum, and its Huang–Rhys factor counts the phonons in its relaxation. A barrier on the curves is the least classical energy at which the two states meet, with the carrier at its band's edge. Tunnelling or a crossing off the line can make a real activation energy far lower, and a repulsive centre's field adds to it. Marcus's is (released − λ)²/4λ, for the mean relaxation energy λ, where the two are within twofold. A capture is inverted if it releases more than the final charge's relaxation energy. Light's energies are vertical ones, between the level and that band's edge. They're given where they lie in the gap and both charges keep the carrier on the defect, and don't show that it glows. A width is at half height, for a Gaussian. It takes one vibration along the line for all those in the cell, and so is narrower than they would give wherever soft and stiff ones both take part. A cross-section is for direct capture by many phonons alone, into one final structure, and is the coefficient over √(3kT/m), with the density-of-states mass. It leaves out capture through excited or hydrogen-like states, other vibrations, Auger capture and light, so a real one can be far larger. The carrier is taken to be in its band, though many oxides trap holes by themselves. A host's atom between the sites, with an empty site beside it, has sometimes just swung aside by about 1 Å, with its bonds whole. A small v is a vacancy.", "notes_with_values_in_HSE06_unless_they_name_another_method": ["In this host HSE06 traps a hole with no defect, about 0.35 eV from its band's edge. So a defect binds one only by as much as its level is deeper than that.", "Some of these results are doubtful; see the notes after them."], "band_gap_eV": {"HSE06": 5.62, "DD-r²SCAN": 6.33, "HISS": 6.49, "r²SCAN": 4.47}, "level_above_valence_band_eV": {"HSE06": 1.31, "DD-r²SCAN": 1.73, "HISS": 1.87, "r²SCAN": 0.65}, "distance_between_the_minima_u½Å": {"HSE06": 2.81, "DD-r²SCAN": 2.98, "HISS": 3.09, "r²SCAN": 2.49}, "longest_move_of_an_atom_Å": {"HSE06": 0.21, "DD-r²SCAN": 0.22, "HISS": 0.24, "r²SCAN": 0.18}, "part_of_each_relaxation_energy_from_ions_beyond_the_cell_eV": 0.29, "states": [{"charge": -1, "net_spin_μB": 1, "structure_in_HSE06": "One Al lies 0.35 Å from a 7-fold site of Hf, with 6 O at 1.90 to 2.01 Å. One Y lies on a 7-fold site of Hf, with 7 O at 2.14 to 2.56 Å. Those two atoms are 3.98 Å apart.", "relaxation_is_a_rough_one_from_an_extended_curve_in": "r²SCAN", "relaxation_energy_eV": {"HSE06": 1.26, "DD-r²SCAN": 1.38, "HISS": 1.58, "r²SCAN": 1.07}, "phonon_energy_meV": {"HSE06": 34, "DD-r²SCAN": 33, "HISS": 34, "r²SCAN": 34}, "Huang_Rhys_factor": {"HSE06": 32.0, "DD-r²SCAN": 36.0, "HISS": 42.0, "r²SCAN": 27.0}}, {"charge": -2, "net_spin_μB": 0, "structure_in_HSE06": "One Al lies on a 7-fold site of Hf, with 6 O at 1.88 to 2.11 Å. One Y lies on a 7-fold site of Hf, with 7 O at 2.15 to 2.42 Å. Those two atoms are 3.76 Å apart.", "relaxation_energy_eV": {"HSE06": 1.58, "DD-r²SCAN": 1.56, "HISS": 1.61, "r²SCAN": 1.37}, "phonon_energy_meV": {"HSE06": 38, "DD-r²SCAN": 37, "HISS": 37, "r²SCAN": 39}, "Huang_Rhys_factor": {"HSE06": 37.0, "DD-r²SCAN": 38.0, "HISS": 39.0, "r²SCAN": 31.0}}], "electron_capture": {"reaction": "Al_Hf–Y_Hf(-1) + e⁻ → Al_Hf–Y_Hf(-2)", "centre": "repulsive", "energy_released_eV": {"HSE06": 4.3, "DD-r²SCAN": 4.6, "HISS": 4.62, "r²SCAN": 3.81}, "Marcus's_barrier_eV": {"HSE06": 1.46, "DD-r²SCAN": 1.66, "HISS": 1.44, "r²SCAN": 1.37}, "emitted_light_eV": {"HSE06": 2.73, "DD-r²SCAN": 3.04, "HISS": 3.01, "r²SCAN": 2.44}, "its_width_at_0_K_eV": {"HSE06": 0.63, "DD-r²SCAN": 0.6, "HISS": 0.6, "r²SCAN": 0.62}, "absorbed_light_that_frees_the_carrier_eV": {"HSE06": 5.57, "DD-r²SCAN": 5.98, "HISS": 6.2}, "direct_multiphonon_cross_section_at_300_K_cm²": {"HSE06": "under 1e-24", "DD-r²SCAN": "under 1e-24", "HISS": "under 1e-24", "r²SCAN": "under 1e-24"}, "in_HSE06": {"coupling_eV_per_u½Å": 0.011, "coupling_taken_at": "Al_Hf–Y_Hf(-2)", "Sommerfeld_factor_at_300_K": 0.015}}, "hole_capture": {"reaction": "Al_Hf–Y_Hf(-2) + h⁺ → Al_Hf–Y_Hf(-1)", "centre": "attractive", "energy_released_eV": {"HSE06": 1.31, "DD-r²SCAN": 1.73, "HISS": 1.87, "r²SCAN": 0.65}, "barrier_rests_on_an_extended_curve_in": "DD-r²SCAN, HISS and r²SCAN", "barrier_on_the_curves_eV": {"HSE06": 0.0, "DD-r²SCAN": 0.04, "HISS": 0.02, "r²SCAN": 0.05}, "Marcus's_barrier_eV": {"HSE06": 0.0, "DD-r²SCAN": 0.01, "HISS": 0.01, "r²SCAN": 0.07}, "emitted_light_eV": {"DD-r²SCAN": 0.35, "HISS": 0.3}, "absorbed_light_that_frees_the_carrier_eV": {"HSE06": 2.89, "DD-r²SCAN": 3.29, "HISS": 3.49, "r²SCAN": 2.02}, "doubts_on_the_cross_section": "A value over 1.7e-14 cm² passes what s-wave scattering allows at 300 K, so it only shows that the capture is very fast.", "direct_multiphonon_cross_section_at_300_K_cm²": {"HSE06": 8.8e-13, "DD-r²SCAN": 4e-13, "HISS": 5.6e-13, "r²SCAN": 1.2e-13}, "its_range_among_the_hybrids_in_decades": 0.3, "in_HSE06": {"coupling_eV_per_u½Å": 0.042, "coupling_taken_at": "Al_Hf–Y_Hf(-1)", "Sommerfeld_factor_at_300_K": 18.0, "coefficient_at_300_K_cm³_per_s": 6.5e-06, "cross_section_cm²": {"150 K": 1.9e-12, "450 K": 5.3e-13}, "its_activation_energy_near_300_K_eV": -0.03}}, "agreement_between_methods": {"the_level_lies": {"in the gap's lower half": "HSE06, DD-r²SCAN, HISS and r²SCAN"}, "the_lower_barrier_on_the_curves_is": {"the hole's": "HSE06, DD-r²SCAN, HISS and r²SCAN"}, "the_electron's_capture_is": {"inverted": "HSE06, DD-r²SCAN, HISS and r²SCAN"}, "the_hole's_capture_is": {"inverted": "HSE06, DD-r²SCAN and HISS", "not inverted": "r²SCAN"}, "range_of_λ_among_the_hybrids_as_percent_of_its_mean": 12}, "atoms_in_HSE06": {"orbital_that_takes_the_carrier": "By Löwdin's projections at x = 0.5 and one k-point, which can make like atoms differ, it has 60% on O1 (mostly p) and 20% on O5 (mostly p), and 2% on the half of the atoms that is furthest from the defect.", "bonds_and_near_distances_that_change_most_Å_from_-1_to_-2": ["O1–O5 2.30 → 2.60", "Zr1–O1 2.331 → 2.086", "O1–Y1 2.555 → 2.322", "O15–Zr1 2.218 → 2.399", "O3–Al1 1.941 → 2.110", "O4–Al1 1.948 → 2.057", "Zr1–O13 2.114 → 2.215"], "columns": "atom | place at x = 0, in Å from the defect's middle | move to x = 1, in Å | moments at x = 0 and 1, in μB | Bader charges likewise", "nearest_atoms": ["Al1 | 1.46 -1.35 0.09 | -0.04 0.17 -0.11 | 0.01 0.00 | 2.59 2.58", "Y1 | -1.46 1.35 -0.09 | 0.04 -0.05 -0.02 | 0.01 0.00 | 2.27 2.27", "O1 | 0.58 0.03 -0.89 | -0.15 0.11 -0.04 | 0.69 0.00 | -1.02 -1.50", "O2 | 1.76 -0.32 1.67 | 0.00 0.04 -0.06 | 0.00 0.00 | -1.45 -1.46", "O3 | 2.52 -2.61 1.12 | -0.02 0.01 -0.02 | 0.00 0.00 | -1.46 -1.43", "O4 | -0.03 -2.27 0.95 | -0.04 0.04 -0.01 | 0.00 0.00 | -1.47 -1.45", "O5 | 2.86 -0.26 -0.80 | 0.13 -0.03 -0.02 | 0.22 0.00 | -1.32 -1.45", "O6 | 2.16 -2.58 -1.33 | -0.03 0.05 -0.02 | 0.00 0.00 | -1.46 -1.46", "O7 | -2.30 -0.42 -0.95 | -0.09 0.01 -0.03 | 0.02 0.00 | -1.38 -1.39", "O8 | -2.86 2.46 1.17 | 0.01 -0.01 -0.01 | 0.00 0.00 | -1.39 -1.39", "O9 | -0.84 0.39 1.84 | -0.01 0.01 0.03 | 0.00 0.00 | -1.36 -1.36", "O10 | -0.28 2.71 -1.45 | -0.01 0.05 0.02 | 0.00 0.00 | -1.41 -1.41", "O11 | -0.12 2.78 1.17 | 0.01 0.00 0.01 | 0.00 0.00 | -1.39 -1.39", "O12 | -3.06 2.45 -1.45 | 0.00 0.00 -0.01 | 0.00 0.00 | -1.39 -1.39", "Zr1 | 0.93 1.40 -2.74 | -0.04 -0.10 0.14 | 0.00 0.00 | 2.73 2.73", "O13 | -0.13 2.74 -3.98 | 0.00 -0.03 0.02 | 0.00 0.00 | -1.38 -1.40", "O14 | 5.54 0.36 -0.89 | 0.06 0.02 0.01 | 0.01 0.00 | -1.38 -1.38", "O15 | 2.49 2.40 -3.96 | 0.03 0.01 0.00 | 0.00 0.00 | -1.39 -1.39"]}, "curves_in_HSE06": {"columns": "x | Q in u½Å | the cell's energy in eV above its own minimum, of Al_Hf–Y_Hf(-1) | of Al_Hf–Y_Hf(-2). Brackets mark a point that the curve leaves out, as one charge's electrons are changing their state there or before it, and a dash one that wasn't obtained.", "points": ["-1.43 | -4.04 | 2.620 | 7.358", "-1.07 | -3.02 | 1.416 | 5.395", "-0.72 | -2.02 | 0.612 | 3.723", "-0.36 | -1.01 | 0.148 | 2.350", "0.00 | 0.00 | 0.000 | 1.292", "0.25 | 0.70 | 0.068 | 0.737", "0.50 | 1.41 | 0.268 | 0.334", "0.75 | 2.11 | 0.584 | 0.085", "1.00 | 2.81 | 0.979 | 0.000", "1.32 | 3.72 | (1.300) | 0.151", "1.64 | 4.61 | – | 0.616", "1.95 | 5.48 | – | 1.419", "2.26 | 6.35 | – | 2.623"]}, "host_crystal": {"primitive_cell_Å": ["0.0000 5.0511 0.0000", "-0.0077 0.0000 5.0781", "5.2654 0.0000 -0.0080"], "supercell_matrix": [[-2, 1, -1], [1, -2, -1], [-1, -2, 1]], "nearest_image_Å": 12.5, "means_over_directions_in_r²SCAN": {"optical_permittivity": 4.88, "static_permittivity": 23.6, "mean_longitudinal_optical_phonon_meV": 83}, "masses_of_one_band_and_valley_in_HSE06": {"electron": {"density_of_states": 1.8, "harmonic_mean": 1.8}, "hole": {"density_of_states": 2.5, "harmonic_mean": 1.7}}}, "notes_on_the_results": {"notes_with_values_in_HSE06_unless_they_name_another_method": ["Al_Hf–Y_Hf(-1) is never the lowest charge (a negative U), by at least 0.21 eV: 0 and -2 are equal at 1.51 eV from the valence band's edge."]}, "run_times": ["HSE06 relaxation and search for lower electronic states in our DFT code, 3 runs (144 atoms): 28 to 50 s each on one H100.", "HSE06 in our DFT code: both charges' relaxations, the points of both curves, and the searches for lower electronic states (144 atoms): 207 s on one H100.", "HSE06 relaxation of the perfect supercell, and band edges in the primitive cell, in our DFT code (144 atoms): 24 s on one H200.", "HSE06 electron–phonon couplings with the band edges in our DFT code (144 atoms): 176 s on one H100.", "DD-r²SCAN in our DFT code: both charges' relaxations, the points of both curves, and the searches for lower electronic states (144 atoms): 288 s on one H100.", "DD-r²SCAN relaxation of the perfect supercell, and band edges in the primitive cell, in our DFT code (144 atoms): 24 s on one H200.", "HISS in our DFT code: both charges' relaxations, the points of both curves, and the searches for lower electronic states (144 atoms): 329 s on one H100.", "HISS relaxation of the perfect supercell, and band edges in the primitive cell, in our DFT code (144 atoms): 34 s on one H200.", "r²SCAN in our DFT code: both charges' relaxations, the points of both curves, and the searches for lower electronic states (144 atoms): 868 s on 32 vCPUs (Intel Xeon 6975P-C).", "r²SCAN relaxation of the perfect supercell, and band edges in the primitive cell, in our DFT code (144 atoms): 17 s on 32 vCPUs (AMD EPYC)."]}